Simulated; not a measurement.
{"formula": "TaN", "space_group": "Fm-3m", "property": "relaxed structure and ground state", "method": {"name": "BEEF-vdW", "program": "VASP 6.6.1", "in_general": "The crystal is relaxed with density functional theory in VASP, a plane-wave PAW code, using BEEF-vdW, a nonlocal van der Waals functional that was trained on molecules, solids and surfaces, with spin. DFT starts from a learned potential's guess (PET-MAD or PET-OMat) where that lies near the starting structure, and from the starting structure too where the guess goes far. A few collinear magnetic orders are tried wherever a moment survives, and the relaxation keeps the starting symmetry unless such an order lowers it. All this is at 0 K, for perfectly ordered crystals, without zero-point energy, spin–orbit coupling or a Hubbard U. VASP gives the energies, forces and stresses, and our own optimiser moves the atoms and the cell, with the stress corrected for the finite cutoff."}, "structure": {"cell": {"a": 4.421}, "sites": [["Ta", "4a", 0, 0, 0], ["N", "4b", 0.5, 0.5, 0.5]], "relaxed_in": "BEEF-vdW", "starting_structure": "a calculated one from the Materials Project", "before_relaxation": {"space_group": "Fm-3m", "cell": {"a": 4.423}, "sites": [["Ta", "4a", 0, 0, 0], ["N", "4b", 0.5, 0.5, 0.5]]}}, "values": {"volume_Å3_per_atom": 10.8, "density_g_per_cm3": 14.98, "formation_energy_eV_per_atom": -0.74, "band_gap_eV": 0.0, "magnetic_order": "none"}, "notes_on_the_results": {"notes": ["Relaxed TaN: space group Fm-3m, 2 atoms in the primitive cell, 10.80 Å³ per atom, 14.98 g/cm³", "Neighbours: Ta has 6 N at 2.21 Å and 12 Ta at 3.13 Å [TaN₆ octahedron]. N has 6 Ta at 2.21 Å.", "Formation energy: −0.740 eV per atom, from bcc Ta (space group Im-3m) and N₂ molecules.", "Magnetism: no moments. No lower state came from starting with parallel spins.", "Band gap (BEEF-vdW): none, so it is a metal. The density of states at the Fermi level, averaged over about 0.1 eV, is 0.38 per eV per atom."]}, "run_times": {"this_calculation": ["VASP, BEEF-vdW single point, 3 runs (2 atoms, light settings): from 11 s (12×12×12 k-mesh) to 39 s (12×12×12 k-mesh, spin-polarised) on 16 vCPUs, summing to 65 s.", "The learned potential PET-OMat, finite-difference Hessian to precondition DFT's relaxation, 2 runs (2 atoms): 6 s each on 4 vCPUs (AMD EPYC).", "VASP, BEEF-vdW relaxation, 2 runs (2 atoms, 3 steps): 46 s (17×17×17 k-mesh) and 49 s (13×13×13 k-mesh) on 16 vCPUs (Intel Xeon).", "VASP, BEEF-vdW single point with band energies (2 atoms, 2,000 k-points, bands at 177 k-points): 26 s on 16 vCPUs (AMD EPYC).", "Together these used 50 vCPU-minutes."]}}